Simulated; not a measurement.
{"guest": "Ti", "face": "NiAl(100)", "about": "Ti in place of Al, from the face inwards. That bears on whether it gathers at the face of a growing film of NiAl, or is buried in it. The face was cut from the crystal with a = 2.88 Å, with Al outermost.", "method": "Plane-wave PAW DFT in VASP 6.6.1, with its usual datasets at 450 eV. rev-vdW-DF2 made the structures, from the proposals of the learned potential PET-MAD. RPBE, BEEF-vdW and r²SCAN+rVV10 are single points on those, with all lengths scaled to each one's own lattice. The face is an ideal one, in a small cell with no other defect, and energies are electronic unless they say otherwise. The slab is Al40Ni32, 11.5 Å thick with its lowest 24 atoms held, in a cell of 0.66 nm² by 25 Å. Its k-mesh is 3×3 for structures and 4×4 shifted for energies, which are extrapolated from a Gaussian smearing of 0.2 eV, and have a dipole correction. The slab's runs have no spin, and each state was tested for a magnet from one start in rev-vdW-DF2. Against rev-vdW-DF2's, lengths are +1.3% in RPBE, +0.7% in BEEF-vdW, -0.7% in r²SCAN+rVV10. The guest is counted from solid Ti, and the atom that it replaces from solid Al, which needn't be in equilibrium with this compound.", "search": "One Al atom was replaced in each of 3 of its planes. At each site, PET-MAD relaxed 32 starts up to 1.5 Å off the site, and DFT the lowest one or two that stayed within 2.4 Å of it and left the other atoms on theirs. Any structure in which whole planes of the film had slid was set aside, even if lower, since these values are for the unfaulted film. The guest may be lower between the atoms, on top of the face, or where a neighbour has filled the site, none of which is sought here, and nor is any barrier.", "known_errors": ["Our check against measurements, mostly quoted ones, had only lone atoms in pure metals, with no halogen and only two on a lattice site. It added the interstitials' zero-point energies. For the deepest H's energy against the enthalpy of solution in the bulk, in 14 cases (H), rev-vdW-DF2 was off by a mean 0.11 eV (24% of their mean size), and by 21% in the changes between them, which met our mark. The first figure is 42% in RPBE, 52% in BEEF-vdW and 23% in r²SCAN+rVV10. For the face's state against the deepest, beside the enthalpy of segregation, in 15 cases (C, S, Si and H), rev-vdW-DF2 was off by a mean 0.29 eV (23% of their mean size), and by 56% in the changes between them, which missed our mark. The first figure is 25% in RPBE, 25% in BEEF-vdW and 30% in r²SCAN+rVV10. Those on a lattice site were off by 0.70 eV (50%) and 0.75 eV (79%), against measurements that we had marked beforehand as weak.", "In random samples, the differences between a case's states and tops moved by a mean 0.01 eV (1% of their mean size) and at most 0.10 eV, in 174 cases, with two more k-points each way in rev-vdW-DF2. Lone atoms' formation energies then moved by a mean 0.01 eV (1% of their mean size) and at most 0.14 eV, in 171 cases. The Bader charges' grid wasn't tested.", "Our DFT code, a second code with its own datasets, differed on the energies between states and tops by a mean 0.02 eV (1% of their mean size) and at most 0.14 eV, in 122 cases, and in r²SCAN+rVV10 by a mean 0.02 eV (1% of their mean size) and at most 0.15 eV, in 122 cases. It didn't repeat the formation energies.", "On lattice sites, a larger slab moved those differences in rev-vdW-DF2 by a mean 0.11 eV (13% of their mean size) and at most 0.53 eV, in 18 cases, and the formation energies by a mean 0.09 eV (5% of their mean size) and at most 0.59 eV, in 20 cases.", "Between the atoms, a larger slab moved those differences in rev-vdW-DF2 by a mean 0.08 eV (4% of their mean size) and at most 0.37 eV, in 9 cases, and the formation energies by a mean 0.05 eV (4% of their mean size) and at most 0.20 eV, in 9 cases.", "With three times the starts, on the same potential, 1 of 119 states and 1 of 15 tops were new or over 0.05 eV lower."], "sites": [{"site_under_the_outermost_atoms_Å": 0.0, "the_guest_lies": "in the site", "formation_energy_eV": {"rev-vdW-DF2": 0.38, "RPBE": 0.3, "BEEF-vdW": 0.32, "r²SCAN+rVV10": 0.36, "range": "0.08 eV, 24% of their mean size", "signs": "agree"}, "energy_over_that_at_5.7_Å_eV": {"rev-vdW-DF2": -0.12, "RPBE": -0.2, "BEEF-vdW": -0.23, "r²SCAN+rVV10": -0.24, "range": "0.12 eV, 61% of their mean size", "signs": "agree"}, "in_rev-vdW-DF2": {"move_off_the_site_Å": 0.27, "height_over_the_clean_face's_outermost_atoms_Å": 0.27, "nearest_neighbours_Å": {"Ni": [2.58, 2.59, 2.59, 2.59], "Al": [2.88, 2.88, 2.88, 2.88, 3.12]}, "bader_charge_e": 1.04, "largest_move_of_a_film_atom_Å": 0.05, "it_and_its_neighbours_Å": "Ti 0.00 0.00 0.27; Ni 0.00 1.98 -1.38; Ni 1.99 0.00 -1.38; Ni -1.99 0.00 -1.38; Ni 0.00 -2.00 -1.38; Al -2.03 2.03 0.05; Al 2.03 2.03 0.05; Al -2.03 -2.03 0.05; Al 2.03 -2.03 0.05; Al 0.00 -0.01 -2.85"}}, {"site_under_the_outermost_atoms_Å": 2.9, "the_guest_lies": "in the site", "formation_energy_eV": {"rev-vdW-DF2": 0.33, "RPBE": 0.35, "BEEF-vdW": 0.4, "r²SCAN+rVV10": 0.43, "range": "0.10 eV, 26% of their mean size", "signs": "agree"}, "energy_over_that_at_5.7_Å_eV": {"rev-vdW-DF2": -0.17, "RPBE": -0.15, "BEEF-vdW": -0.16, "r²SCAN+rVV10": -0.17, "range": "0.02 eV, 12% of their mean size", "signs": "agree"}, "in_rev-vdW-DF2": {"move_off_the_site_Å": 0.03, "height_over_the_clean_face's_outermost_atoms_Å": -2.82, "nearest_neighbours_Å": {"Ni": [2.51, 2.51, 2.51, 2.51, 2.53, 2.53, 2.53, 2.53], "Al": [2.89, 2.89, 2.89, 2.89, 2.89, 2.91]}, "bader_charge_e": 1.24, "largest_move_of_a_film_atom_Å": 0.07, "it_and_its_neighbours_Å": "Ti 0.00 0.00 -2.82; Ni 2.04 0.00 -4.29; Ni 0.00 -2.04 -4.29; Ni -2.04 0.00 -4.29; Ni 0.00 2.04 -4.29; Ni 2.04 0.00 -1.33; Ni -2.04 0.00 -1.33; Ni 0.00 -2.04 -1.33; Ni 0.00 2.04 -1.33; Al 0.00 0.00 0.06; Al -2.04 -2.04 -2.83; Al 2.04 2.04 -2.83; Al -2.04 2.04 -2.83; Al 2.04 -2.04 -2.83; Al 0.00 0.00 -5.73"}}, {"site_under_the_outermost_atoms_Å": 5.7, "the_guest_lies": "in the site", "formation_energy_eV": {"rev-vdW-DF2": 0.5, "RPBE": 0.5, "BEEF-vdW": 0.56, "r²SCAN+rVV10": 0.6, "range": "0.10 eV, 19% of their mean size", "signs": "agree"}, "in_rev-vdW-DF2": {"move_off_the_site_Å": 0.02, "height_over_the_clean_face's_outermost_atoms_Å": -5.71, "nearest_neighbours_Å": {"Ni": [2.49, 2.49, 2.49, 2.49, 2.5, 2.5, 2.5, 2.5], "Al": [2.89, 2.89, 2.89, 2.89, 2.89, 2.9]}, "bader_charge_e": 1.24, "largest_move_of_a_film_atom_Å": 0.05, "it_and_its_neighbours_Å": "Ti 0.00 0.00 -5.71; Ni 2.05 0.00 -4.28; Ni 0.00 -2.05 -4.28; Ni -2.05 0.00 -4.28; Ni 0.00 2.05 -4.28; Ni 0.00 2.05 -7.14; Ni -2.05 0.00 -7.14; Ni 2.05 0.00 -7.14; Ni 0.00 -2.05 -7.14; Al 2.04 2.04 -5.71; Al -2.04 -2.04 -5.71; Al 2.04 -2.04 -5.71; Al -2.04 2.04 -5.71; Al 0.00 0.00 -2.81; Al 0.00 0.00 -8.60"}}], "doubts": ["Some of these results are doubtful; see the notes after them."], "notes_on_the_results": {"doubts": ["The clean slab may be a magnet, as its test with spin gave no usable energy."]}, "run_times": ["rev-vdW-DF2 single points on a crystal at several volumes in VASP, 3 runs (1 to 2 atoms): 364 to 539 s each on 16 vCPUs (AMD EPYC).", "RPBE single points on a crystal at several volumes in VASP, 3 runs (1 to 2 atoms): 19 to 63 s each on 16 vCPUs (AMD EPYC).", "BEEF-vdW single points on a crystal at several volumes in VASP, 3 runs (1 to 2 atoms): 347 to 542 s each on 16 vCPUs (AMD EPYC).", "r²SCAN+rVV10 single points on a crystal at several volumes in VASP, 3 runs (1 to 2 atoms): 86 to 160 s each on 16 vCPUs (AMD EPYC).", "a search with the learned potential PET-MAD, 4 runs (72 atoms): 48 to 68 s each on 16 vCPUs (AMD EPYC, Intel Xeon).", "rev-vdW-DF2 relaxation of a slab in VASP, with the learned potential PET-MAD choosing the steps, 5 runs (72 atoms): 341 to 1,701 s each on 16 vCPUs (AMD EPYC, Intel Xeon).", "rev-vdW-DF2 single point on a slab in VASP, with Bader's charges by critic2, 4 runs (72 atoms): 449 to 517 s each on 16 vCPUs (AMD EPYC, Intel Xeon).", "RPBE, BEEF-vdW and r²SCAN+rVV10 single points on a slab in VASP, 4 runs (72 atoms): 2,121 to 3,825 s each on 16 vCPUs (AMD EPYC, Intel Xeon).", "rev-vdW-DF2 test for spin in VASP, 4 runs (72 atoms): 5,121 to 10,453 s each on 16 vCPUs (AMD EPYC, Intel Xeon)."]}